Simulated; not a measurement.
{"formula": "RbFeMo2O8", "space_group": "P-3m1", "property": "the phonon spectrum, its stability, and the vibrational entropy and zero-point energy", "method": {"name": "harmonic phonons, starting from the crystal as relaxed in r²SCAN+U (U = 2.5 eV on Fe and 2.7 eV on Mo)", "program": "dft", "settings": {"functional": "PBEsol"}, "run_in": "PBEsol", "as_run": ["The crystal was first relaxed again in that method, from 17.57 to 17.43 Å³ per atom. Its largest moment there is 3.73 μB, where r²SCAN+U gave 4.05.", "The LO–TO splitting is from Born charges and ε∞ found by perturbation theory with PBEsol."], "by_quantity": ["highest phonon at Γ without LO–TO splitting: PBEsol, harmonic, on the crystal relaxed again in that"], "in_general": "Force constants come from frozen waves, after relaxing the crystal again if the functional is another, and the LO–TO splitting from Born charges. Anharmonicity is left out, so a structure that heat keeps stable can have imaginary modes. Soft modes depend strongly on the cell, and therefore on the functional. Nine in ten simple crystals' entropies lie within 6% of measured ones (76 tests; CRC Handbook; Robie and Hemingway, 1995). The DFT code gives the forces and Born charges. Our own scripts find the force constants and frequencies at the calculated wavevectors. phonopy interpolates between them, and the scripts sum over its modes."}, "caution": "Some of these results are doubtful; see the notes after them.", "values": {"has_no_imaginary_phonon_by_PBEsol": false, "lowest_optical_phonon_at_Γ_(negative_if_imaginary)_by_PBEsol_in_cm⁻¹": 9, "highest_phonon_at_Γ_without_the_LO_shift_by_PBEsol_in_cm⁻¹": 946, "lowest_phonon_among_the_waves_that_double_the_cell_(negative_if_imaginary)_by_PBEsol_in_cm⁻¹": -19, "most_imaginary_phonon_(negative_or_0_if_there_is_none)_by_PBEsol_in_cm⁻¹": -19, "top_of_the_phonon_spectrum_by_PBEsol_in_cm⁻¹": 952, "mean_phonon_frequency_by_PBEsol_in_cm⁻¹": null, "ratio_of_the_lowest_phonon_gap's_upper_edge_to_its_lower_(1_if_there_is_no_gap)_by_PBEsol": null, "zero-point_energy_by_PBEsol_in_meV_per_atom": null, "vibrational_entropy_at_298_K_by_PBEsol_in_J/(K·mol_of_atoms)": null, "harmonic_heat_capacity_at_298_K_by_PBEsol_in_J/(K·mol_of_atoms)": null}, "structure": {"cell": {"a": 5.708, "c": 7.472}, "sites": [["Rb", "1a", 0, 0, 0], ["Fe", "1b", 0, 0, 0.5], ["Mo", "2d", "1/3", "2/3", 0.2673], ["O", "2d", "1/3", "2/3", 0.0368], ["O", "6i", 0.1623, 0.8377, 0.3413]], "relaxed_in": "r²SCAN+U (U = 2.5 eV on Fe and 2.7 eV on Mo)", "starting_structure": "a calculated one from the Materials Project"}, "notes_on_the_results": {"notes": ["Harmonic phonons with PBEsol, by frozen waves at 6 distinct wavevectors, interpolated by phonopy from a superlattice that is at least 11 Å across. The crystal was first relaxed again in that method, from 17.57 to 17.43 Å³ per atom. Its largest moment there is 3.73 μB, where r²SCAN+U gave 4.05. With its moments it has less symmetry than is printed, which can split modes. The LO–TO splitting is from Born charges and ε∞ found by perturbation theory with PBEsol.", "Structure in PBEsol: {\"group\": \"P-3m1\", \"cell\": {\"a\": 5.69, \"c\": 7.458}, \"sites\": [[\"Rb\", \"1a\", 0, 0, 0], [\"Fe\", \"1b\", 0, 0, 0.5], [\"Mo\", \"2d\", \"1/3\", \"2/3\", 0.2691], [\"O\", \"2d\", \"1/3\", \"2/3\", 0.0378], [\"O\", \"6i\", 0.1614, 0.8386, 0.3428]]} Neighbours: Rb has 12 O (6 at 3.01 and 6 at 3.30 Å). Fe has 6 O at 1.98 Å [FeO₆ octahedron]. Mo has 4 O (1 at 1.72 and 3 at 1.78 Å) [MoO₄ tetrahedron]. O1 has 1 Mo at 1.72 Å and 3 Rb at 3.30 Å. O2 has 1 Mo at 1.78 Å, 1 Fe at 1.98 Å (Mo–O–Fe 162°) and 1 Rb at 3.01 Å. The shortest Fe–Mo distance is 3.71 Å, Rb–Fe 3.73 Å and Rb–Mo 3.85 Å.", "Stability: there are imaginary modes at 3 of the 6 wavevectors that were calculated. The lowest mode is 19i cm⁻¹ at L. It has 48% of its kinetic energy on O, 41% on Rb and 11% on Mo, and moves the atoms mostly perpendicular to c. O moves furthest. So the crystal would distort at 0 K, unless zero-point motion prevents it. Heat can make such a structure stable, which harmonic phonons can't show.", "At Γ the optical modes are at 9, 51, 52, 53, 54, 97, 126, 135, 136, 137, 137, 150, 214, 215, 251, 284, 285, 324, 328, 333, 334, 345, 350, 354, 354, 739, 741, 770, 771, 863, 930, 945 and 946 cm⁻¹. That is without the field of a longitudinal wave, with which the highest is 951 cm⁻¹. The whole spectrum's top is 952 cm⁻¹.", "On the zone's boundary, where a wave doubles the cell, the lowest mode at each point is 19i cm⁻¹ at L, 19i cm⁻¹ at A and 32 cm⁻¹ at M.", "The following don't count as values, since they need every mode to be real. With every imaginary mode, which is 0.6% of all, taken as a real one of the same size, the sums over the zone give a mean frequency of 342 cm⁻¹, a zero-point energy of 63.6 meV per atom, and at 298 K an entropy of 26.5 and a heat capacity of 19.3 J/(K·mol of atoms). The lowest gap in the spectrum runs from 380 to 738 cm⁻¹.", "Dispersion: every mode's frequency in cm⁻¹ along three lines from Γ, in the reciprocal axes of the conventional cell, up to the wave that doubles the primitive cell. A point with * is interpolated. At ζ = 0 the modes have the field of a long wave along that line. The moments make some equivalent directions unlike. Each line is only one of those, and its indices don't say how it lies beside the spins' layers.", "Along (ζ, 0, 0), ζ = 0: 0 (×3), 9, 51, 52, 54, 54, 97, 126, 136, 137, 137, 138, 150, 215, 251, 269, 284, 312, 324, 328, 333, 334, 345, 350, 354, 357, 739, 741, 770, 863, 908, 930, 945, 946; ζ = 1/4*: 25, 31, 40, 51, 56, 77, 89, 95, 100, 118, 128, 148, 153, 163, 164, 217, 242, 266, 272, 290, 308, 321, 329, 331, 333, 341, 356, 372, 743, 766, 771, 863, 895, 935, 941, 944; ζ = 1/2: 32, 35, 39, 49, 65, 89, 108, 108, 110, 132, 142, 158, 168, 189, 209, 220, 223, 251, 257, 266, 281, 308, 325, 329, 338, 339, 357, 375, 745, 770, 791, 860, 884, 934, 941, 941.", "Along (ζ, ζ, 0), ζ = 0: 0 (×3), 9, 51, 52, 53, 54, 97, 126, 135, 137, 137, 138, 150, 214, 251, 269, 284, 312, 324, 328, 333, 334, 345, 350, 354, 357, 739, 741, 770, 863, 908, 930, 945, 946; ζ = 1/12*: 10i, 30, 40, 45, 55, 57, 59, 75, 96, 125, 129, 142, 144, 146, 152, 215, 249, 269, 279, 307, 320, 322, 331, 333, 338, 345, 355, 365, 740, 750, 770, 863, 903, 932, 943, 946; ζ = 1/3*: 7i, 47, 48, 85, 98, 102, 106, 108, 116, 127, 132, 148, 182, 192, 192, 226, 238 (×2), 261, 279, 281, 290, 323, 325, 327, 346, 347, 378, 760, 764, 793, 869, 870, 934, 937, 937; ζ = 1/2: 32, 35, 39, 49, 65, 89, 108, 108, 110, 132, 142, 158, 168, 189, 209, 220, 223, 251, 257, 266, 281, 308, 325, 329, 338, 339, 357, 375, 745, 770, 791, 860, 884, 934, 941, 941.", "Along (0, 0, ζ), ζ = 0: 0 (×3), 9, 51, 52, 53 (×2), 110, 126, 135, 136, 137, 137, 150, 214, 215, 256, 284, 285, 324, 328, 333, 334, 350, 354, 354, 379, 739, 741, 770, 771, 930 (×2), 946, 951; ζ = 1/4*: 11, 18, 18, 29, 29, 30, 66, 66, 103, 122, 122, 126, 149, 150, 153, 217, 217, 254, 284, 284, 322, 325, 329, 331, 350, 358, 358, 380, 738, 741, 770, 771, 927, 935, 945, 952; ζ = 1/2: 19i, 19i, 12, 36, 36, 43, 68, 68, 95, 116 (×2), 126, 154, 155, 155, 220, 220, 252, 283, 283, 319, 321, 327, 330, 349, 361, 361, 380, 738, 740, 770, 771, 926, 938, 942, 952."], "on_the_method": {"caveats": ["Stability: there are imaginary modes at 3 of the 6 wavevectors that were calculated.", "The following don't count as values, since they need every mode to be real. With every imaginary mode, which is 0.6% of all, taken as a real one of the same size, the sums over the zone give a mean frequency of 342 cm⁻¹, a zero-point energy of 63.6 meV per atom, and at 298 K an entropy of 26.5 and a heat capacity of 19.3 J/(K·mol of atoms)."]}}, "run_times": {"this_calculation": ["PBEsol single point (24 atoms, 24 k-points, spin-polarised): 15 s on 4 vCPUs (AMD EPYC).", "PBEsol single point, 102 runs (spin-polarised): from 8 s (24 atoms, 108 k-points) to 88 s (48 atoms, 32 k-points) on 16 vCPUs, summing to 58 min.", "PBEsol relaxation (24 atoms, 24 k-points, spin-polarised, 6 steps): 8 s on 16 vCPUs (AMD EPYC).", "PBEsol single point with band energies, 2 runs (24 atoms, 108 k-points, spin-polarised): 34 s (bands at 43 k-points) and 47 s (bands at 75 k-points) on 16 vCPUs.", "PBEsol DFPT permittivity and Born charges with their ground state (24 atoms, 72 k-points, 288-point k-mesh for the field's response in a reduced basis, spin-polarised): 7.3 min on 16 vCPUs (AMD EPYC).", "phonopy, phonon spectrum and thermal properties from given force constants (12 atoms): 6 s on 4 vCPUs (Intel Xeon).", "phonopy, phonon dispersion from given force constants (12 atoms): 1 s on 4 vCPUs (Intel Xeon).", "Together these used 18 vCPU-hours."]}}